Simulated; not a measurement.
{"formula": "CoBr2", "space_group": "P-3m1", "property": "the elastic constants, and the bulk, shear and Young's moduli", "method": {"name": "small strains, starting from the crystal as relaxed in RPBE", "program": "our DFT code", "run_in": "RPBE", "as_run": ["Our DFT code strained the relaxed crystal, in RPBE."], "by_quantity": ["elastic constant C₁₁, elastic constant C₁₂, elastic constant C₁₃, elastic constant C₃₃, elastic constant C₄₄, elastic constant C₆₆: RPBE; from a calculation that gave no moduli"], "in_general": "The cell is strained slightly along each independent direction, its atoms are relaxed, and the elastic constants are read from the stresses, in the ground state's own method and magnetic order. The moduli are Hill's means for a dense polycrystal at 0 K. They say how a perfect crystal gives at first, and nothing of when it yields or breaks. Our DFT code, VASP or ABINIT gives the forces and stresses, and our own scripts fit the constants to them. Outside our DFT code they also relax the atoms, and they correct VASP's stress for its cutoff."}, "notes": ["Our DFT code strained the relaxed crystal, in RPBE."], "caution": "Some of these results are doubtful; see the notes after them.", "values": {"bulk_modulus_in_GPa": null, "shear_modulus_in_GPa": null, "Young's_modulus_in_GPa": null}, "structure": {"cell": {"a": 3.834, "c": 7.741}, "sites": [["Co", "1a", 0, 0, 0], ["Br", "2d", "1/3", "2/3", 0.1839]], "relaxed_in": "RPBE", "starting_structure": "a calculated one from the Materials Project"}, "notes_on_the_results": {"notes": ["Elastic constants in GPa (atoms relaxed under strains of about 1%, x along a and y in the plane of a and b, averaged over magnetic domains): C₁₁ = 42.1, C₁₂ = 15.3, C₁₃ = 0.6, C₃₃ = 1.6, C₄₄ = 0.0, C₁₄ = 0.0.", "No moduli are given, since the strain ε₄ costs too little to tell whether the crystal is mechanically stable."], "on_the_method": {"caveats": ["Its layers, chains or molecules are all but unbound in this functional, so its volume probably depends on where the relaxation stopped."]}}, "run_times": {"this_calculation": ["Our DFT code, RPBE relaxation in a fixed cell for the elastic constants, 9 runs (12 atoms, 140 k-points, spin-polarised): from 88 s (6 steps) to 15 min (8 steps) on 16 vCPUs (Intel Xeon), summing to 40 min."]}}